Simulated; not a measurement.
{"formula": "NiPd2F8", "space_group": "C2/m", "property": "a calculation that gave no result", "of": {"calculation": "a fit to the energies of spin orders", "settings": {"transition": "Néel"}}, "method": {"name": "a fit to the energies of spin orders, for the crystal as relaxed in r²SCAN+U (U = 2.4 eV on Ni)", "program": "The DFT code for the ground state"}, "notes": ["The remaining notes are on the crystal's structure and ground state.", "r²SCAN+U can choose the wrong magnetic order, or give one to a crystal that really has none."], "caution": "The crystal's structure or ground state is in some doubt; see the notes after the results.", "structure": {"cell": {"a": 9.021, "b": 6.589, "c": 4.544, "beta": 93.46}, "sites": [["Ni", "2a", 0, 0, 0], ["Pd", "4i", 0.375, 0, 0.7515], ["F", "4i", 0.1608, 0, 0.7329], ["F", "4i", 0.4037, 0, 0.2492], ["F", "8j", 0.1205, 0.2059, 0.2384]], "relaxed_in": "r²SCAN+U (U = 2.4 eV on Ni)", "starting_structure": "a calculated one from the Alexandria database"}, "ground_state": {"method": "r²SCAN+U", "program": "dft", "energy_above_hull_meV_per_atom": 76, "magnetic_order": "antiferromagnetic"}, "notes_on_the_results": {"notes": ["The calculation in r²SCAN+U (U = 2.4 eV on Ni) gave no ordering temperature. The couplings were to be fitted to the energies of collinear orders. 15 runs were made, in cells of up to 22 atoms, of which 9 are left out, for moments that changed their sizes or directions. The k-meshes have 32 to 36 points. That leaves too few to fix the couplings, so there are no values. Spins that turn over or change size with their order don't follow a Heisenberg model.", "The remaining notes are on the crystal's structure and ground state.", "The crystal has moments on Pd, which has no U, and in our tests on such compounds the gap in r²SCAN+U was typically a third of HSE06's."]}, "run_times": {"this_calculation": ["r²SCAN+U single point, 2 runs (22 atoms, 36 k-points, spin-polarised): 10 to 14 s each on 16 vCPUs (AMD EPYC).", "r²SCAN+U single point, 13 runs (spin-polarised): from 11 s (11 atoms, 64 k-points) to 25 s (22 atoms, 32 k-points) on 4 vCPUs (AMD EPYC), summing to 3.9 min.", "Together these used 22 vCPU-minutes."]}}